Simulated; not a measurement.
{"formula": "RbGdCl4", "space_group": "P2/c", "property": "effective masses", "method": {"name": "r²SCAN+rVV10 without spin–orbit coupling or phonons, as the bare bands' conductivity masses, averaged over each edge's carriers at 300 K", "program": "The DFT code and BoltzTraP2 26.3.1"}, "notes": ["A carrier's mass is the harmonic mean over directions.", "The distance to the next band is the least at one k-point, among the states within 0.1 eV of the edge.", "Spin–orbit coupling on its heavy atoms can change the masses markedly.", "The moments are held in their order, which a real crystal may have lost at 300 K. Another order, even of nearly the same energy, can halve or double a heavy mass.", "Values are capped at 50 mₑ. A heavier mass is only rough, and the interpolation's noise can make it far too light.", "Coordinates of k are in the reciprocal axes of the conventional cell.", "The remaining notes are on the crystal's structure and ground state.", "The gap of a halide in r²SCAN+rVV10 is typically 25 to 35% too narrow, by our tests.", "r²SCAN+rVV10 can choose the wrong magnetic order, or give one to a crystal that really has none."], "caution": "Some of these results are doubtful; see the notes after them.", "structure": {"cell": {"a": 7.359, "b": 7.266, "c": 7.193, "beta": 99.08}, "sites": [["Rb", "2e", 0, 0.2315, 0.25], ["Gd", "2f", 0.5, 0.6746, 0.25], ["Cl", "4g", 0.2689, 0.0797, 0.6094], ["Cl", "4g", 0.282, 0.4331, 0.0022]], "relaxed_in": "r²SCAN+rVV10", "starting_structure": "a calculated one, made by putting other elements into a structure from the Materials Project or the Crystallography Open Database and relaxing it with the learned potential PET-OMat"}, "values": {"electron_mass_mₑ": "over 50", "electron_masses_by_direction_mₑ": {"at 4° from c": "over 50", "along b": "over 50", "at 4° from the normal to the bc plane": "over 50"}, "electron_density_of_states_mass_mₑ": "over 50", "conduction_bottom_at": "zone-boundary point k = (0.5, 0.5, 0)", "distance_to_the_next_conduction_band_of_its_spin_eV": 0.01, "hole_mass_mₑ": 3.9, "hole_masses_by_direction_mₑ": {"at 18° from [101]": 2.5, "along b": 4.2, "at 17° from [10−1]": 6.8}, "hole_density_of_states_mass_mₑ": 3.5, "effective_density_of_valence_states_at_300_K_per_cm3": 1.6e+20, "valence_top_at": "Γ", "distance_to_the_next_valence_band_of_its_spin_eV": 0.04}, "ground_state": {"method": "r²SCAN+rVV10", "program": "dft", "energy_above_hull_meV_per_atom": 63, "magnetic_order": "antiferromagnetic", "kind_of_order_is_decided_in_this_method": false}, "notes_on_the_results": {"notes": ["The conduction band comes within 0.02 eV of its bottom at Γ too.", "Electrons, whose edge lies at the zone-boundary point k = (0.5, 0.5, 0): 1900 mₑ at 4° from c, 5000 along b and 11000 at 4° from the normal to the bc plane, with a harmonic mean of 3600. Their band comes within 0.02 eV of that edge at Γ, where the gap counts as direct. Their density-of-states mass, with all bands and valleys, is 51 mₑ. At the edge's own wavevector, the next band of its spin lies 0.02 eV higher. Among the states within 0.1 eV of the edge, that vertical distance falls to about 0.01 eV.", "HSE06 puts the conduction bottom near k = (0, 0.25, 0.5), so the electrons' masses may differ from these.", "The conduction bottom is probably gadolinium's empty 4f level, as it chiefly was in 161 of the 162 similar crystals with such heavy electrons whose edges we analysed. The electrons' masses then depend strongly on where that level falls, and in one repeat a second code's was nearly three times as heavy.", "The remaining notes are on the crystal's structure and ground state.", "The crystal's relaxation moved far from the starting structure.", "Another structure of this formula, one built by analogy with a form of NaGdCl₄, in space group P-1, lies 46 meV per atom below the crystal.", "The magnetic order is undecided, since the lowest states are too close to rank with confidence."], "on_the_method": {"known_error": "We have no test on magnets or on bands as narrow as its electrons' and holes', whose masses depend strongly on the functional, and whose real carriers often hop as small polarons."}}, "run_times": {"this_property": ["r²SCAN+rVV10 single point with band energies, 5 runs (12 atoms, 96 k-points, spin-polarised): from 32 s (bands at 20 k-points) to 97 s (bands at 293 k-points) on 16 vCPUs (Intel Xeon), summing to 5.6 min.", "BoltzTraP2, band interpolation and Boltzmann transport (12 atoms, 24 bands, 323 irreducible k-points): 8 s on 4 vCPUs (Intel Xeon).", "Together these used 90 vCPU-minutes."]}}